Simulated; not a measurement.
{"formula": "Ra5AmO6", "space_group": "C2/m", "property": "band gap", "method": {"name": "HSE06, without phonons or spin–orbit coupling", "program": "dft", "known_error": "In our tests HSE06 left no gap in two magnets that are measured to have one of about 1 eV or more."}, "notes": ["The calculation keeps the crystal's symmetry, so it could miss a gap that needs orbitals or charges to order, or atoms to pair.", "The remaining notes are on the crystal's structure and ground state.", "Nearly all the compounds of Am and Ra from which the hull is built are copies of like elements' compounds, so a missing competing phase is likelier than usual.", "A partly filled 5f shell has several states in r²SCAN, and a calculation can end in one that is up to 0.1 eV per atom above the lowest, with another gap and another ranking of the magnetic orders. In our tests, r²SCAN's volumes for metals with moments on americium ran from 4 to 15% too large. In our tests against measurement, r²SCAN bound trivalent americium too weakly, by about 0.8 eV for each Am atom, and tetravalent by 0.4. So it can make americium divalent where it really isn't.", "The ground state's moments on americium are the spins alone, without the orbital moments that spin–orbit coupling brings. In trivalent americium, the usual kind, the orbital moment cancels the spin, so americium may really have no moment.", "DFT can miss strong correlation in the 5f bands of americium, so the real states at the Fermi level may be quite different.", "Without a U, r²SCAN can turn an insulating oxide or halide with moments into a metal.", "r²SCAN can give a metal moments that are too large, or that the real one lacks, and can choose the wrong order."], "caution": "The crystal's structure or ground state is in some doubt; see the notes after the results.", "structure": {"cell": {"a": 6.872, "b": 11.932, "c": 6.828, "beta": 109.45}, "sites": [["Ra", "2a", 0, 0, 0], ["Ra", "4g", 0, 0.3369, 0], ["Ra", "4h", 0, 0.1673, 0.5], ["Am", "2d", 0, 0.5, 0.5], ["O", "4i", 0.2761, 0, 0.7403], ["O", "8j", 0.2246, 0.351, 0.7281]], "relaxed_in": "r²SCAN", "starting_structure": "a guess, made by putting other elements into another crystal's structure, with its cell estimated from like compounds, by learned potentials and a fit to DFT's volumes"}, "values": {"band_gap_eV": 0.0}, "ground_state": {"method": "r²SCAN", "program": "dft", "energy_above_hull_meV_per_atom": 41, "band_gap_eV": 0.0, "band_gap_with_spin_orbit_eV": 0.0, "magnetic_order": "antiferromagnetic", "kind_of_order_is_decided_in_this_method": false}, "notes_on_the_results": {"notes": ["The remaining notes are on the crystal's structure and ground state.", "The magnetic order is undecided, since the lowest states are too close to rank with confidence.", "Spin–orbit coupling takes the ground state's density of states at the Fermi level from 0.42 to 0.59 per eV per atom. So large a change may come from a sharp peak, and is then unreliable."]}, "run_times": {"this_property": ["HSE06 single point with band energies, 2 runs (24 atoms, 10 k-points, bands at 3 k-points, spin-polarised): 31 to 35 min each on 32 vCPUs (Intel Xeon).", "PBEsol+U single point, 3 runs (24 atoms, 6 k-points, spin-polarised): 27 to 51 s each on 4 vCPUs (Intel Xeon), summing to 1.8 min.", "PBEsol+U search for the lowest filling of the orbitals (24 atoms, 6 k-points, spin-polarised, light settings): 41 s on 4 vCPUs (Intel Xeon).", "Together these used 35 vCPU-hours."]}}